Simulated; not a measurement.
{"formula": "CaRhBi2", "space_group": "Cmcm", "property": "Bader charges", "method": {"name": "r²SCAN+rVV10, with Bader's analysis of the density", "program": "our DFT code", "known_error": "In our tests on over 100 crystals, our DFT code's and VASP's mean charges of an element differed by 0.01 e in the median, and by about 0.3 e at most, in perchlorates, where our DFT code's match a calculation with all the electrons."}, "notes": ["A Bader charge is not an oxidation state: in a salt it's usually smaller, and in an alloy it also counts how the atoms share the space.", "Our own script averages the atoms' charges, and gives any maximum of the density on a bond between two like atoms of a non-metal or metalloid to those atoms.", "Electrons between the atoms, as in an electride, count as an atom's unless the density has a maximum there.", "The values leave out spin–orbit coupling."], "caution": "The crystal's structure or ground state is in some doubt; see the notes after the results.", "structure": {"cell": {"a": 4.296, "b": 11.51, "c": 7.98}, "sites": [["Ca", "4c", 0, 0.0717, 0.25], ["Rh", "4c", 0, 0.7992, 0.25], ["Bi", "8f", 0, 0.3577, 0.0406]], "relaxed_in": "r²SCAN+rVV10", "starting_structure": "a calculated one from the Alexandria database"}, "values": {"mean_charges_e": {"Ca": 1.38, "Rh": -0.82, "Bi": -0.28}, "mean_basin_volumes_Å3": {"Ca": 14.9, "Rh": 22.8, "Bi": 30.5}}, "ground_state": {"method": "r²SCAN+rVV10", "program": "our DFT code", "energy_above_hull_meV_per_atom": 55, "magnetic_order": "none"}, "notes_on_the_results": {"notes": ["The remaining notes are on the crystal's structure and ground state.", "Another structure of this formula, one from Alexandria in space group P4/nmm, lies 22 meV per atom below the crystal."]}, "run_times": {"this_property": ["Our DFT code, r²SCAN+rVV10 single point with Bader charges (8 atoms, 540 k-points): 11 s on 16 vCPUs (AMD EPYC)."]}}